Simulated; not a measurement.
{"formula": "RbPbSb", "space_group": "Pnma", "property": "electric field gradients and quadrupole couplings", "method": {"name": "r²SCAN+rVV10", "program": "dft", "known_error": "In our tests on 74 crystals, 83 quadrupole couplings of various elements lay typically 10% from the measured ones, and within 25% four times in five, though small ones can be far off."}, "notes": ["The gradients are for atoms at rest. Vzz is the tensor's principal value of largest size. A coupling is the size of eQVzz/h, for the isotope's tabulated quadrupole moment Q (Stone, IAEA, INDC(NDS)-0833, 2021).", "Spin–orbit coupling is left out, which can move the gradients at and beside Pb and Sb. In our tests it moved some heavy elements' by next to nothing, and Bi's in Bi₂Se₃ by over half.", "We haven't compared a gradient at Pb with measurement, so the known error doesn't cover it.", "The remaining notes are on the crystal's structure and ground state.", "The ground state's two gaps alone don't show whether spin–orbit coupling has inverted the bands.", "Without spin–orbit coupling, the gap in r²SCAN+rVV10 of a compound of Pb, Bi or Po can be far wider than the real one, as it is in PbTe and Bi₂Te₃.", "With spin–orbit coupling a gap in r²SCAN+rVV10 is usually too narrow, unless the bands are inverted, so it needn't be nearer the real one than the gap without."], "values": {"sites": {"Rb": {"Vzz_1e21_V_per_m2": 1.55, "asymmetry": 0.6, "isotope": "87Rb", "quadrupole_coupling_size_MHz": 5.01, "highest_NQR_line_MHz": 2.65}, "Pb": {"Vzz_1e21_V_per_m2": 6.6, "asymmetry": 0.29}, "Sb": {"Vzz_1e21_V_per_m2": -14.1, "asymmetry": 0.39, "Vzz_axis": "at 69° to its shortest bond (to Pb)", "isotope": "121Sb", "quadrupole_coupling_size_MHz": 185, "highest_NQR_line_MHz": 54.0}}}, "structure": {"cell": {"a": 8.597, "b": 4.786, "c": 11.212}, "sites": [["Rb", "4c", 0.0197, 0.25, 0.1871], ["Pb", "4c", 0.148, 0.25, 0.5713], ["Sb", "4c", 0.2904, 0.25, 0.9068]], "relaxed_in": "r²SCAN+rVV10", "starting_structure": "a calculated one from the Alexandria database"}, "ground_state": {"method": "r²SCAN+rVV10", "program": "dft", "energy_above_hull_meV_per_atom": 0, "magnetic_order": "none"}, "notes_on_the_results": {"notes": ["By Löwdin's projections, Sb's p orbital along the axis of Vzz holds 1.41 electrons, and the two across it 1.20 each on average. These counts move charge from anions to cations, so they compare only between sites with like neighbours, and to about 0.03 electron. In our tests such counts followed large changes of a gradient, but not always those of about 10%."]}, "run_times": {"this_property": ["r²SCAN+rVV10 single point with electric field gradients (12 atoms, 96 k-points): 60 s on 4 vCPUs (Intel Xeon).", "r²SCAN+rVV10 single point (12 atoms, 96 k-points): 77 s on 4 vCPUs (Intel Xeon).", "Together these used 9.1 vCPU-minutes."]}}